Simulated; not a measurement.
{"material": "amorphous SiO₂/largely crystalline HfO₂ with an oxide layer of 50% Ga and 50% Sc, at 3.6×10¹⁴ cations/cm²", "family": "thinner and thicker dipole layers between amorphous silica and largely crystalline hafnia", "design": {"dopant": "Sc", "codopant": "Ga", "share": 50, "cations": 4}, "added_cations_1e14_per_cm2": {"Ga": 1.81, "Sc": 1.81}, "method": "Learned potentials made this structure. NEP89 quenched the two films, and PET-MAD relaxed them, and then, with every mass set to 25 u, melted the middle of the stack at 5000 K, held it at 3200 K for 4.5 ps, cooled it to 1400 K in 9 ps and then to 100 K, and relaxed it. r²SCAN at 500 eV (PAW, Γ point, dipole correction) then relaxed it for up to 12 steps, towards 0.12 eV/Å. Atoms tagged 0 stayed where the potentials put them, and those tagged 2 moved as one body. The undoped stacks' and crystalline oxides' values were calculated beforehand in the DFT code, with the same PAW files. A threshold shift is the vacuum step of a blank, which is the same stack with a layer of HfO₂, less this stack's. The blank's layer has as many cations as this one. What HSE06 adds to the blank is taken from a blank with eight. No cell was tested for whether bonds still join the silica to the hafnia.", "check_against_measurements": "At this dose the method failed its check. With La, Al and Y, mean shifts from the blank were 0.165 V off, where predicting no shift gives 0.166, though the three came out in the measured order. From the stack with no layer, which wasn't the check's zero, they were 0.05 V off. The measured values were interpolated or scaled from other doses, and the other elements and quantities are unchecked at this one. No measured shift was compared for Ga. Measured with Sc alone, in other stacks: −0.05 V for a whole film of its oxide, with fixed charge taken out (Adachi et al., ECS Transactions 11(4), 157, 2007).", "limits": "There is no silicon channel, gate metal or fixed charge, and the layer was put at the interface by hand. The potentials have no explicit long-range electrostatics. PET-MAD's energies favour large dipoles more than r²SCAN's do, so it probably exaggerates differences between layers. The slab's free faces can set its gap. The melt's height is fixed by an assumed volume for each oxide, which the added thickness mostly repeats.", "note": "This is one small glass. Its step scatters from glass to glass by 0.6 to 1.2 V, depending on the layer, so only the mean of many is a prediction. A state's shares are as the DFT code divides it among the atoms, and another division would give other shares.", "zero_of_the_shifts": "The blank only adds HfO₂ to HfO₂, which should shift nothing, yet its vacuum step lies 0.21 ± 0.05 V from that of the stack with no layer, for an unknown cause. So the zero of these shifts is unsure by about that much, and those from the blank were mostly more negative than the measured ones. This layer's mean shift is negative from the blank and positive from the stack with no layer, so the calculation doesn't show which way it moves a threshold.", "threshold_shift_of_all_cells_V": {"mean": -0.055, "standard_error": 0.077, "cells": 127, "mean_from_the_stack_with_no_layer": 0.153}, "r2SCAN": {"vacuum_step_hafnia_less_silica_eV": -0.844, "slab_gap_eV": 4.185, "highest_filled_state_shares": {"O": 0.95, "Si": 0.0, "Hf": 0.03, "Sc": 0.01, "Ga": 0.01}, "lowest_empty_state_shares": {"O": 0.28, "Si": 0.02, "Hf": 0.22, "Sc": 0.47, "Ga": 0.0}, "threshold_shift_V": -0.385, "largest_force_left_eV_per_angstrom": 0.116, "dopants": {"Ga": {"effective_coordination_number": 4.95, "oxygen_bond_angstrom": 1.945, "share_of_its_oxygens_on_Si": 0.25, "share_of_its_oxygens_on_Hf": 0.75}, "Sc": {"effective_coordination_number": 4.98, "oxygen_bond_angstrom": 2.078, "share_of_its_oxygens_on_Si": 0.36, "share_of_its_oxygens_on_Hf": 0.64}}, "Si_O_Si_bridges": 43, "oxygens_on_one_Si": 10, "O_O_bonds": 0}, "structure_from_the_learned_potentials": {"cell_angstrom": [10.5, 10.5, 28.0], "elements": "O Si Si O O O Si O O O O Si O Si Si O Si Si O O O Si Si O O O O O O O O O Si O O O Si Si O O O Si O O O O Si O Si O Si O O O O Si O O Si Si O O Si Si O O Si O Si O O O Hf O O Hf O O Hf O O O Hf Hf Hf O O Hf O O Hf O O Hf O O O Hf O O O O O O Hf Hf O O O O O O O O O O O Hf Hf O O O O O O Hf Hf O O Hf O O Hf Hf Hf O O O O Hf O Hf Hf Hf Sc O Ga O O O O O Ga Sc", "tags": "1101111001111010111110111011011110010100000000110000011001111100100100001221221122211221221112221111111221112112122212211121221222112222211112211111111111", "positions_angstrom": [[1.349, 2.172, 9.413], [1.801, 8.39, 9.631], [0.545, 3.571, 9.02], [9.31, 1.208, 13.709], [0.178, 4.434, 10.307], [7.32, 2.252, 12.106], [2.297, 1.057, 13.204], [4.433, 6.752, 5.433], [5.133, 9.379, 5.929], [8.838, 8.796, 10.757], [4.839, 5.526, 9.715], [0.01, 4.772, 11.912], [6.944, 0.555, 15.121], [8.955, 9.348, 7.07], [4.599, 9.36, 12.3], [5.259, 4.156, 5.489], [9.652, 7.382, 10.897], [6.172, 9.645, 14.976], [0.656, 7.838, 10.592], [5.48, 1.907, 10.241], [9.533, 3.607, 12.487], [8.358, 6.497, 8.324], [1.163, 0.867, 10.373], [5.079, 3.893, 11.951], [2.893, 2.36, 13.897], [4.256, 7.725, 7.871], [8.92, 6.473, 9.79], [9.788, 6.274, 12.092], [6.817, 6.023, 8.247], [1.663, 1.399, 11.804], [5.792, 9.459, 13.383], [4.76, 6.378, 16.643], [5.802, 0.408, 9.724], [9.848, 2.943, 8.046], [9.446, 10.3, 8.284], [3.376, 10.292, 13.117], [4.066, 5.213, 5.867], [10.082, 0.239, 14.793], [5.896, 3.523, 7.9], [5.955, 1.586, 5.974], [10.474, 4.151, 5.757], [6.244, 3.152, 6.354], [1.408, 8.662, 8.107], [2.59, 8.597, 5.866], [10.284, 9.016, 6.144], [8.441, 7.936, 7.644], [6.196, 3.015, 11.207], [10.073, 0.581, 10.579], [6.064, 0.06, 6.588], [7.864, 3.404, 6.167], [1.165, 8.214, 6.574], [2.559, 4.74, 5.42], [1.379, 4.453, 7.923], [7.406, 0.201, 9.853], [10.115, 9.11, 14.782], [1.242, 4.994, 6.371], [0.971, 6.608, 6.403], [2.753, 7.014, 9.642], [8.51, 2.556, 13.184], [8.928, 10.19, 9.87], [5.014, 9.952, 10.812], [6.956, 4.081, 10.182], [9.262, 3.897, 6.832], [3.867, 6.323, 8.66], [2.028, 9.971, 10.102], [5.434, 0.229, 8.088], [4.122, 8.143, 6.272], [4.141, 7.828, 12.087], [6.134, 4.733, 8.961], [9.126, 5.378, 7.473], [7.634, 10.082, 6.431], [3.843, 5.244, 7.466], [5.589, 5.34, 15.135], [5.591, 7.745, 20.764], [5.59, 10.468, 20.57], [0.412, 7.906, 16.201], [9.09, 7.744, 20.762], [7.342, 5.258, 22.525], [4.538, 5.822, 12.314], [7.793, 1.389, 18.929], [9.093, 10.468, 20.571], [0.34, 2.818, 22.575], [9.09, 3.966, 22.152], [8.862, 3.282, 18.724], [5.515, 10.487, 18.39], [3.84, 5.259, 22.525], [9.088, 2.494, 20.762], [2.103, 4.106, 14.439], [3.84, 8.067, 22.577], [7.34, 2.817, 22.58], [9.094, 10.475, 18.158], [2.41, 7.958, 15.456], [7.159, 4.091, 18.905], [9.092, 9.215, 22.154], [0.341, 8.067, 22.576], [0.341, 0.009, 22.527], [4.772, 9.625, 15.883], [2.188, 0.319, 18.428], [6.12, 6.047, 13.35], [5.64, 1.585, 17.247], [1.599, 6.588, 17.579], [7.044, 6.791, 18.835], [7.007, 8.351, 15.504], [0.339, 5.259, 22.525], [2.091, 3.965, 22.152], [7.834, 7.512, 17.106], [0.261, 4.071, 18.495], [0.293, 1.051, 18.897], [7.34, 0.008, 22.527], [3.821, 6.404, 18.957], [7.124, 5.542, 16.451], [9.092, 5.218, 20.568], [5.339, 3.433, 15.661], [2.091, 10.468, 20.57], [5.591, 5.219, 20.569], [5.591, 2.494, 20.764], [1.464, 4.774, 12.586], [5.591, 3.965, 22.152], [7.34, 6.63, 21.051], [3.871, 1.228, 19.049], [9.698, 0.584, 16.336], [9.457, 6.527, 16.157], [2.091, 2.493, 20.762], [7.222, 9.48, 17.984], [3.841, 2.818, 22.578], [3.84, 1.378, 21.053], [5.664, 5.274, 18.429], [7.341, 8.067, 22.579], [2.09, 5.219, 20.569], [2.091, 9.215, 22.153], [0.251, 4.182, 15.006], [3.885, 9.262, 18.388], [0.34, 6.629, 21.051], [5.591, 9.215, 22.154], [0.339, 1.379, 21.052], [2.09, 7.745, 20.76], [3.84, 0.009, 22.528], [1.594, 9.386, 17.193], [4.086, 3.889, 18.4], [3.356, 7.63, 17.326], [1.228, 0.474, 14.345], [7.34, 1.379, 21.053], [3.84, 6.63, 21.051], [2.123, 4.762, 18.29], [9.0, 4.561, 15.656], [8.429, 2.984, 16.817], [6.876, 2.226, 15.909], [9.593, 8.531, 17.704], [3.713, 5.389, 14.069], [2.853, 1.176, 16.701], [2.591, 3.991, 16.445], [7.788, 3.334, 14.427], [4.056, 2.663, 16.946], [2.846, 9.977, 15.465]]}, "structure_after_r2SCAN": {"cell_angstrom": [10.5, 10.5, 28.0], "elements": "O Si Si O O O Si O O O O Si O Si Si O Si Si O O O Si Si O O O O O O O O O Si O O O Si Si O O O Si O O O O Si O Si O Si O O O O Si O O Si Si O O Si Si O O Si O Si O O O Hf O O Hf O O Hf O O O Hf Hf Hf O O Hf O O Hf O O Hf O O O Hf O O O O O O Hf Hf O O O O O O O O O O O Hf Hf O O O O O O Hf Hf O O Hf O O Hf Hf Hf O O O O Hf O Hf Hf Hf Sc O Ga O O O O O Ga Sc", "tags": "1101111001111010111110111011011110010100000000110000011001111100100100001221221122211221221112221111111221112112122212211121221222112222211112211111111111", "positions_angstrom": [[1.36, 2.176, 9.37], [1.826, 8.411, 9.626], [0.545, 3.571, 9.02], [9.478, 1.294, 13.611], [0.252, 4.514, 10.257], [7.477, 2.315, 12.031], [2.438, 1.192, 13.107], [4.433, 6.752, 5.433], [5.133, 9.379, 5.929], [8.847, 8.818, 10.762], [4.842, 5.526, 9.716], [0.179, 4.845, 11.866], [7.09, 0.778, 14.92], [8.955, 9.348, 7.07], [4.689, 9.439, 12.239], [5.259, 4.156, 5.489], [9.671, 7.405, 10.893], [6.376, 9.838, 14.834], [0.664, 7.882, 10.57], [5.543, 1.952, 10.246], [9.759, 3.629, 12.409], [8.358, 6.497, 8.324], [1.194, 0.88, 10.339], [5.191, 3.94, 11.956], [3.058, 2.506, 13.741], [4.256, 7.725, 7.871], [8.924, 6.501, 9.792], [9.876, 6.298, 12.08], [6.817, 6.023, 8.247], [1.721, 1.459, 11.738], [5.921, 9.578, 13.269], [5.006, 6.631, 16.479], [5.845, 0.46, 9.696], [9.848, 2.943, 8.046], [9.446, 10.3, 8.284], [3.512, 10.421, 13.034], [4.066, 5.213, 5.867], [10.281, 0.378, 14.708], [5.896, 3.523, 7.9], [5.955, 1.586, 5.974], [10.474, 4.151, 5.757], [6.244, 3.152, 6.354], [1.408, 8.662, 8.107], [2.59, 8.597, 5.866], [10.284, 9.016, 6.144], [8.441, 7.936, 7.644], [6.29, 3.056, 11.2], [10.111, 0.586, 10.572], [6.064, 0.06, 6.588], [7.864, 3.404, 6.167], [1.165, 8.214, 6.574], [2.559, 4.74, 5.42], [1.379, 4.453, 7.923], [7.443, 0.247, 9.832], [10.33, 9.258, 14.704], [1.242, 4.994, 6.371], [0.971, 6.608, 6.403], [2.768, 7.022, 9.647], [8.682, 2.633, 13.086], [8.951, 10.207, 9.873], [5.048, 9.989, 10.735], [7.014, 4.114, 10.147], [9.262, 3.897, 6.832], [3.867, 6.323, 8.66], [2.066, 9.993, 10.075], [5.434, 0.229, 8.088], [4.122, 8.143, 6.272], [4.196, 7.922, 12.041], [6.134, 4.733, 8.961], [9.126, 5.378, 7.473], [7.634, 10.082, 6.431], [3.843, 5.244, 7.466], [5.8, 5.572, 14.979], [5.914, 8.016, 20.603], [5.913, 10.739, 20.409], [0.694, 8.086, 16.113], [9.413, 8.016, 20.601], [7.665, 5.53, 22.364], [4.621, 5.907, 12.192], [8.089, 1.63, 18.782], [9.416, 10.739, 20.41], [0.663, 3.089, 22.414], [9.414, 4.237, 21.991], [9.165, 3.506, 18.548], [5.815, 10.726, 18.254], [4.163, 5.53, 22.364], [9.412, 2.765, 20.601], [2.312, 4.252, 14.34], [4.163, 8.338, 22.416], [7.663, 3.088, 22.42], [9.378, 10.68, 18.068], [2.661, 8.178, 15.329], [7.491, 4.361, 18.744], [9.415, 9.486, 21.993], [0.664, 8.338, 22.416], [0.664, 0.281, 22.367], [5.014, 9.786, 15.792], [2.493, 0.546, 18.284], [6.24, 6.204, 13.138], [5.935, 1.819, 17.106], [1.889, 6.808, 17.47], [7.342, 7.045, 18.66], [7.274, 8.58, 15.333], [0.662, 5.531, 22.364], [2.414, 4.236, 21.991], [8.117, 7.758, 16.939], [0.566, 4.3, 18.36], [0.602, 1.284, 18.742], [7.663, 0.279, 22.367], [4.144, 6.674, 18.808], [7.364, 5.793, 16.253], [9.415, 5.49, 20.407], [5.57, 3.682, 15.544], [2.414, 10.739, 20.41], [5.914, 5.49, 20.408], [5.914, 2.765, 20.604], [1.68, 4.9, 12.441], [5.914, 4.237, 21.991], [7.663, 6.901, 20.891], [4.17, 1.502, 18.882], [9.91, 0.776, 16.234], [9.729, 6.722, 16.054], [2.414, 2.764, 20.602], [7.51, 9.712, 17.829], [4.164, 3.089, 22.417], [4.163, 1.65, 20.892], [5.973, 5.519, 18.269], [7.664, 8.338, 22.418], [2.413, 5.49, 20.408], [2.414, 9.486, 21.992], [0.457, 4.421, 14.842], [4.191, 9.513, 18.302], [0.663, 6.9, 20.89], [5.914, 9.486, 21.993], [0.662, 1.65, 20.891], [2.413, 8.016, 20.6], [4.164, 0.28, 22.368], [1.907, 9.571, 17.101], [4.39, 4.157, 18.247], [3.646, 7.892, 17.216], [1.413, 0.648, 14.288], [7.663, 1.65, 20.893], [4.163, 6.901, 20.89], [2.41, 4.995, 18.159], [9.2, 4.798, 15.476], [8.688, 3.217, 16.652], [7.113, 2.447, 15.746], [9.88, 8.746, 17.592], [3.882, 5.55, 13.994], [3.145, 1.377, 16.552], [2.806, 4.137, 16.333], [7.982, 3.486, 14.286], [4.336, 2.875, 16.844], [3.095, 10.18, 15.336]]}, "run_times": ["melt and quench of 2 cells with the learned potential PET-MAD, 64 runs (154 atoms): 1,962 to 5,348 s each on 4 vCPUs (AMD EPYC, Intel Xeon).", "r²SCAN relaxation, 128 runs (154 atoms): 89 to 797 s each on 16 vCPUs (AMD EPYC, Intel Xeon).", "HSE06 single point, 4 runs (154 atoms): 390 to 873 s each on 16 vCPUs (AMD EPYC, Intel Xeon)."]}